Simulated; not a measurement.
{"formula": "MgCrO4", "space_group": "Cmcm", "property": "point defect", "of": {"defect": "Tb on Mg's site"}, "method": {"name": "r²SCAN supercell at one k-point, searched from several starting structures in PBEsol, relaxed in VASP, given its energies by single points in our DFT code, corrected for its size, and set against HSE06's band edges, with the 4f electrons of Tb held in the core, as many as Tb³⁺ has", "program": "VASP 6.6.1 for the supercells' structures, with our DFT code for their energies, our DFT code for the band edges and the permittivity, and pydefect 0.10.1 for the correction", "known_error": "This sort of defect wasn't checked systematically, but donors' levels deeper than 0.1 eV were 0.4 eV from measured ones on average, and anion vacancies' 0.6 eV; any level at which the 4f shell of Tb gains or loses an electron is missing, and so is any charge that needs one; formation energies were 0.5 eV off for Schottky and Frenkel pairs, nearly all in halides, and a like calculation of neutral oxygen vacancies was 0.8 eV off. All those tests but the oxygen vacancies' had VASP's energies for the supercells, and not our DFT code's. The cells weren't relaxed again in our DFT code, which would usually change the energies only slightly. A capture's relaxation and emission peak are more sensitive to that."}, "notes": ["Charges from +1 to −1 were calculated, in a supercell of 96 atoms whose images lie 11.0 Å apart. There, at one mean-value k-point, away from Γ, VASP relaxed eight defect structures with PBEsol, and then, with r²SCAN, the best at each charge that the defect held. A relaxation stops, often at its first step in the second functional, once it is predicted to gain under 4 meV more in the first or 8 meV in the second, and that gain is counted. One that runs out of steps may have up to 50 meV left. The size correction (after Kumagai and Oba) uses a static permittivity of 5.9 to 9.6 by axis.", "Only the nearest neighbours are listed, so longer bonds may be left out. In such a compound of Cr, HSE06's gap may be too wide as well as too narrow, and the levels' depths err with it. The edges' error also passes into the formation energies of charged states, and of those with a shallow or localised carrier.", "The remaining notes are on the crystal's structure and ground state.", "In a chromate or an alkali metal's vanadate, the gap in r²SCAN can be too wide, as four were by 15 to 23% in our tests."], "caution": "Some of these results are doubtful; see the notes after them.", "values": {"host_band_gap_eV": 3.78, "stable_charges": [1, 0], "further_charges_may_be_stable": true, "transition_levels": [{"charges": "+1/0", "above_valence_band_eV": 2.5, "below_conduction_band_eV": 1.28, "kind": "electron localised at the defect"}], "formation_energy_with_fermi_level_at_valence_band_top_eV": {"+1": -1.72, "0": 0.78}, "formation_energy_with_fermi_level_in_mid_gap_eV": 0.17, "growth_for_these_energies": {"chemical_potentials_from_elements_at_0_K_eV": {"Tb": -8.43, "Mg": -4.97}, "in_equilibrium_with": ["solid MgO from the Materials Project", "solid MgCr₂O₄ from the Materials Project", "solid TbCrO₃ from the Materials Project"]}, "unpaired_electrons_outside_4f_shells": {"+1": 0, "0": 1}, "capture_of_a_carrier": {"charge_before": 0, "captures": "hole", "zero_phonon_line_eV": 2.5, "relaxation_energy_eV": 1.0, "mean_phonon_energy_meV": 70, "huang_rhys_factor": null, "classical_barrier_to_nonradiative_capture_eV": 0.56, "emission_peak_if_radiative_eV": 1.5, "emission_width_at_300_K_eV": 0.67}}, "structure": {"cell": {"a": 5.485, "b": 8.314, "c": 6.345}, "sites": [["Mg", "4a", 0, 0, 0], ["Cr", "4c", 0, 0.3587, 0.25], ["O", "8f", 0, 0.2467, 0.0438], ["O", "8g", 0.2479, 0.973, 0.25]], "relaxed_in": "r²SCAN", "starting_structure": "a calculated one from the Materials Project"}, "ground_state": {"method": "r²SCAN", "program": "our DFT code", "energy_above_hull_meV_per_atom": 0, "magnetic_order": "none"}, "notes_on_the_results": {"notes": ["Aligned by the mean electrostatic potential, HSE06's valence-band top lies 0.67 eV below r²SCAN's, and its conduction-band bottom 0.46 eV above r²SCAN's, whose gap is 2.65 eV with the supercell's settings. Unless it is said below, a deep level stays put while those edges move, so its depth changes by that edge's shift.", "The formation energies and levels are from single points in our DFT code with r²SCAN, at the same k-point, on the structures that VASP relaxed: the perfect cell's and the defect's at charges of +1 and 0, and also as the trapped electron distorts it. The elements' energies are our DFT code's too, as the chemical potentials are. The structures, the spins, the orbitals that decide which states count and the relaxation that follows a capture are VASP's. So are r²SCAN's own gap and band edges above, and the energy by which the perfect crystal traps a carrier, which therefore compares only roughly with the energies here. Our DFT code holds the 4f electrons of Tb in the core too, with an f projector that was set by agreement with VASP.", "At the level (+1/0) the electron is localised on a single Cr (one with 4 O neighbours). Its energy is taken from the orbital that it fills, in the distorted cell with that orbital empty, since r²SCAN would spread it out, and moves with the conduction-band bottom from r²SCAN to HSE06. It isn't known whether the defect can turn negative, since no starting structure put a second electron into the first one's distortion.", "At a charge of +1, it has 6 O at 2.24 Å, where Mg had 6 O at 2.07 to 2.10 Å. At a charge of 0 the defect has the localised electron. 67% of its orbital is on one Cr, with 17% in all on two O nearby. The Cr's 4 bonds to O, of 1.60 to 1.69 Å, lengthen by between 0.01 and 0.10 Å.", "By these energies the crystal can't form from O₂ at 1000 K and 1 bar (−1.10 eV for O), so the growth that needs the least of that gas is taken, whether or not it is the best.", "At a charge of 0 the defect can capture a hole from the valence-band top, which frees 2.50 eV. The atoms then move, by 7.3 amu^½ Å in mass-weighted distance, and give 1.00 eV to phonons, so the emission peaks at 1.50 eV. Of that relaxation, 0.26 eV is the correction for the cell's size, mostly for the ions' polarisation beyond it. The motion and its forces are only those within the cell. By the forces that set off that motion, the phonons' mean energy is 70 meV, and so the Huang–Rhys factor is 14. That makes the band 0.62 eV wide at half its height in the cold, and 0.67 eV at 300 K. The two states' parabolas cross 0.56 eV up, which is the classical barrier to capture without light. Any error in HSE06's gap passes into these energies. Stiff modes rule the phonons' mean energy, and far softer ones the atoms' motion, so that Huang–Rhys factor can't be trusted. This isn't the light of a transition within Tb's own d or f shells, which wasn't calculated. The hole is taken from its band's edge, though by this method it first traps itself in this crystal, by perhaps 0.25 eV, which would lower the zero-phonon line by as much. In our tests in GaN, this method's emission peaks were 0.15 to 0.9 eV too low.", "The 4f electrons of Tb are held in the core, so any band edge, level or trapping that they would bring is left out. At a charge of −1 the extra electrons spread widely from each of the search's usual starting structures that settled in PBEsol, whose conduction band lies too low. So four distorted starting structures were relaxed again at a k-point where that band lies 0.13 eV higher. None gave a settled structure with those electrons localised in the gap. A DX centre isn't ruled out.", "By this method an electron also traps itself in the perfect crystal, by 0.43 eV, so no more than the rest of its depth binds it to the defect.", "With the Fermi level less than 1.72 eV above the valence-band top its energy is below zero, so it would form until it had pushed the Fermi level back."]}, "run_times": {"this_property": ["Our DFT code, r²SCAN single point, 2 runs: 5 s (12 atoms, 60 k-points) and 37 s (96 atoms, 1 k-point) on 4 vCPUs.", "Our DFT code, r²SCAN single point, 3 runs (96 atoms, 1 k-point): from 10 s (charged cell) to 21 s (spin-polarised) on 16 vCPUs (Intel Xeon), summing to 42 s.", "Our DFT code, HSE06 single point with band energies (12 atoms, 84 k-points, bands at 1 k-point): 33 s on 16 vCPUs (AMD EPYC).", "Our DFT code, r²SCAN single point with band energies, 2 runs (12 atoms, 180 k-points): 7 s (bands at 4 k-points) and 7 s (bands at 18 k-points) on 4 vCPUs.", "Our DFT code, r²SCAN DFPT Γ-point phonons, permittivity and Born charges with their ground state (12 atoms, 128 k-points, further k-points of its own for the field's response): 27 s on 16 vCPUs (AMD EPYC).", "pydefect, finite-size charge corrections, 12 runs: 2 s each on 4 vCPUs, summing to 24 s.", "Its runs, timed or not, include those on the perfect crystal, and any on an element, but not those behind its hull of competing phases."]}}